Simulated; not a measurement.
{"formula": "InSnF6", "space_group": "Fm-3m", "property": "orbital make-up of the electronic states", "method": {"name": "r²SCAN, with Löwdin's projections of the states", "program": "our DFT code", "known_error": "In our tests on 61 crystals, our DFT code and VASP agreed within 0.05 eV on a centre and 1 point on a share nine times in ten, but another choice of orbitals often changes a share by 10 to 60% of itself, and typically moves a centre by 0.1 eV, or by 0.3 for an early metal's d and 0.7 for a metal's p."}, "notes": ["Our DFT code projects the states on free atoms' orbitals, made orthogonal by Löwdin's method, and our own script averages over energy, so counts and shares are approximate.", "A shell's centre is the mean energy of the middle 80% of its filled states, over all its element's atoms, and its marks are the means around their 10% and 90% points. Its count includes its share of the bonds, so a formally empty shell has one too.", "What a shell has below the lowest energy that is counted, as in the 2s bands of N, O and F, is left out, so its count can be short.", "Energies are from the Fermi level, and states are counted down to −12 eV, or −17 for In 5s and Sn 5s. A shell may have gaps between its marks, so its centre is a mean and needn't be a level. Weight in a distant band can pull a mark far out, and the centre too.", "Densities of states are of both spins, and are converged to about 5%, except beside narrow peaks and in dips. Those at the Fermi level are averaged over about 0.1 eV, so beside a steep edge they take in its tail.", "The rest of the states lies in shells that aren't named, such as most elements' outer s, or in no orbital, as between the atoms.", "These states are calculated without spin–orbit coupling, which would split In 5p and Sn 5p."], "caution": "The crystal's structure or ground state is in some doubt; see the notes after the results.", "values": {"filled_shells": {"In 5s": {"electrons_per_atom": 0.6, "centre_eV": -6.9, "lower_mark_eV": -10.6, "upper_mark_eV": -0.5}, "In 5p": {"electrons_per_atom": 0.5, "centre_eV": -7.33, "lower_mark_eV": -8.8, "upper_mark_eV": -3.2}, "Sn 5s": {"electrons_per_atom": 1.0, "centre_eV": -6.21, "lower_mark_eV": -10.9, "upper_mark_eV": -0.2}, "Sn 5p": {"electrons_per_atom": 0.7, "centre_eV": -7.85, "lower_mark_eV": -9.1, "upper_mark_eV": -6.3}, "F 2p": {"electrons_per_atom": 5.6, "centre_eV": -6.47, "lower_mark_eV": -8.7, "upper_mark_eV": -5.7}}, "states_at_the_fermi_level_per_eV_per_atom": 0.17, "mean_states_per_eV_per_atom_in_ranges_from_the_fermi_level": {"−1.5 to 0 eV": 0.075, "−0.3 to 0 eV": 0.13, "0 to 0.3 eV": 0.21, "0 to 1.5 eV": 0.083}, "shares_at_the_fermi_level_percent": {"Sn 5s": 49, "F 2p": 25, "In 5s": 8, "In 5p": 7, "Sn 5p": 1, "the rest": 9}, "states_at_the_fermi_level_per_eV_per_atom_of_its_element": {"In 5s": 0.11, "In 5p": 0.099, "Sn 5s": 0.66, "Sn 5p": 0.015, "F 2p": 0.055}}, "structure": {"cell": {"a": 8.394}, "sites": [["In", "4a", 0, 0, 0], ["Sn", "4b", 0.5, 0.5, 0.5], ["F", "24e", 0.2512, 0, 0]], "relaxed_in": "r²SCAN", "starting_structure": "a calculated one from the Alexandria database"}, "ground_state": {"method": "r²SCAN", "program": "our DFT code", "energy_above_hull_meV_per_atom": 123, "magnetic_order": "none"}, "notes_on_the_results": {"notes": ["Within 1.5 eV of the Fermi level the density of states, per eV and atom and averaged over about 0.1 eV, is highest (0.27) at +0.35 eV. It stays above half of that from −0.13 to +0.53 eV. Unaveraged, it is under 0.002, as in a gap or a very light band, from about +0.57 to +1.47 eV.", "The remaining notes are on the crystal's structure and ground state.", "In our runs, under 1% of the halogen-rich crystals that began from a measured structure were metals without moments. So the real crystal may distort, split its valences or take moments, and have a gap, though HSE06 seldom opened one in such a metal's own structure."]}, "run_times": {"this_property": ["Our DFT code, r²SCAN single point with density of states (8 atoms, 8×8×8 k-mesh, 14×14×14 k-mesh for the density of states): 19 s on 4 vCPUs (Intel Xeon)."]}}